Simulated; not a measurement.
{"formula": "RbNiUS3", "space_group": "Cmcm", "property": "relaxed structure and formation energy", "method": {"name": "r²SCAN", "program": "dft", "known_error": "On compounds of Pa to Cm in our tests, with or without rVV10, it missed over 50 measured formation enthalpies by 0.07 to 0.08 eV per atom and 147 volumes by 2.2% on average. Its competing phases and elements may have used any of our builds. Put on one zero, their energies agreed within 0.13 meV per atom in nine of ten, but about one magnetic run in fifty ended in another state."}, "notes": ["A learned potential took the relaxation's first steps, and DFT finished it. No distortion of lower symmetry was looked for, except any that an order of spins or orbitals brings, so the crystal may be unstable against one.", "The values with spin–orbit coupling rest on a further run, with no atom moved and the spins started along c. All the others leave it out. With Pa to Cm we haven't tested the coupling's effect on the formation energy against measurement, and it can differ much between functionals and between programs.", "The hull is built from a list of measured and predicted phases of these elements, in the same method. Most of those were relaxed by a learned potential and then loosely by DFT, which in a few left the potential's cell as it was.", "In our tests the cohesive energies of 22 transition metals missed by 0.4 eV per atom on average, and a compound carries its elements' errors in proportion.", "In our tests the cohesive energies of Th to Cm missed by up to 1 eV per atom.", "The states at the Fermi level are averaged over about 0.1 eV.", "A label such as S1 counts that element's sites, in the structure's order.", "The formation energy is relative to bcc Rb, ferromagnetic fcc Ni, α-U and orthorhombic S₈.", "Our list of phases has no other structure of this formula, so none was compared.", "A partly filled 5f shell has several states in r²SCAN, and a calculation can end in one that is up to 0.1 eV per atom above the lowest, with another gap and another ranking of the magnetic orders.", "The moments on uranium are the spins alone, without the orbital moment, which opposes the spin and is usually as large or larger. The real moments on uranium, and their order, may be quite different, or they may vanish.", "Uranium has no stable isotope, so this crystal is radioactive.", "Without a U, r²SCAN can turn an insulating sulfide or selenide with moments into a metal, as r²SCAN did GaV₄S₈ in our tests, though most such metals had no gap in HSE06 either.", "r²SCAN can give a metal moments that are too large, or that the real one lacks, and can choose the wrong order."], "caution": "Some of these results are doubtful; see the notes after them.", "values": {"formation_energy_eV_per_atom": -1.484, "energy_above_hull_meV_per_atom": 0, "cohesive_energy_eV_per_atom": 4.77, "band_gap_eV": 0.0, "states_at_fermi_level_per_eV_per_atom": 0.26, "unenhanced_sommerfeld_coefficient_mJ_per_K2_per_mol_of_atoms": 0.62, "density_g_per_cm3": 5.44, "volume_Å3_per_atom": 24.32, "magnetic_order": "ferrimagnetic", "kind_of_order_is_decided_in_this_method": false, "net_moment_μB_per_formula_unit": 1.0, "formation_energy_with_spin_orbit_eV_per_atom": -1.49, "band_gap_with_spin_orbit_eV": 0.0, "states_at_fermi_level_with_spin_orbit_per_eV_per_atom": 0.29, "dimensions_of_bonding": 3, "is_polar": false, "nearest_neighbours_Å": {"Ni–S": 2.27, "U–S": 2.67, "Rb–S": 3.37}, "neighbours": {"Rb": "8 S (2 at 3.37, 4 at 3.41 and 2 at 3.70 Å)", "Ni": "4 S (2 at 2.27 and 2 at 2.30 Å) and 4 U at 3.25 Å [NiS₄ tetrahedron, angles 107 to 117°]", "U": "6 S (2 at 2.67 and 4 at 2.69 Å) and 4 Ni at 3.25 Å [US₆ octahedron, angles 86 to 94°]", "S1": "2 Ni at 2.30 Å (117° apart), 2 U at 2.67 Å and 2 Rb at 3.37 Å", "S2": "1 Ni at 2.27 Å, 2 U at 2.69 Å and 3 Rb (2 at 3.41 and 1 at 3.70 Å)"}, "shortest_distances_of_other_pairs_Å": {"Rb–Ni": 3.87, "Rb–Rb": 3.91, "Ni–Ni": 3.91, "U–U": 3.91}, "lowest_mixture_of_other_formulas": [{"formula": "Rb2U2S5", "space_group": "Cmce", "share_of_atoms": 0.75, "formation_energy_eV_per_atom": -1.759, "structure_is_from": "Alexandria"}, {"formula": "Ni3S2", "space_group": "R32", "share_of_atoms": 0.208, "formation_energy_eV_per_atom": -0.432, "structure_is_from": "the Materials Project"}, {"formula": "Ni", "share_of_atoms": 0.042}], "energy_above_that_mixture_meV_per_atom": -75}, "structure": {"cell": {"a": 3.915, "b": 14.565, "c": 10.237}, "sites": [["Rb", "4c", 0, 0.2598, 0.25], ["Ni", "4c", 0, 0.5306, 0.25], ["U", "4a", 0, 0, 0], ["S", "4c", 0, 0.9481, 0.25], ["S", "8f", 0, 0.3819, 0.5667]], "relaxed_in": "r²SCAN", "before_relaxation": {"source": "a calculated one from the Open Quantum Materials Database", "space_group": "Cmcm", "cell": {"a": 3.85, "b": 14.746, "c": 10.021}, "sites": [["Rb", "4c", 0, 0.2593, 0.25], ["Ni", "4c", 0, 0.5293, 0.25], ["U", "4a", 0, 0, 0], ["S", "4c", 0, 0.9455, 0.25], ["S", "8f", 0, 0.384, 0.5652]]}}, "notes_on_the_results": {"notes": ["Through its 4 S, Ni shares edges with 4 U, and corners with 2 Ni (Ni–S–Ni 117°). Through its 6 S, U shares edges with 4 Ni and 2 U, and corners with 2 U (U–S–U 147°). That count leaves out Rb.", "The relaxed crystal is itself among the listed phases, one from Alexandria.", "The magnetic order is undecided, since the lowest states are too close to rank with confidence.", "Its electrons could fill whole bands, but these overlap the next by at least 0.77 eV. r²SCAN puts the filled 5f levels of uranium too high and the empty ones too low, which can close a gap, and then makes its magnetic order unreliable."]}, "run_times": {"relaxation_and_ground_state": ["The learned potential PET-OMat, first guess at the structure, which DFT may not use (12 atoms): 6 s on 4 vCPUs (Intel Xeon).", "r²SCAN single point (12 atoms, 48 k-points, spin-polarised): 84 s on 4 vCPUs (Intel Xeon).", "r²SCAN relaxation (12 atoms, 144 k-points, spin-polarised, 7 steps): 2.9 min on 16 vCPUs (Intel Xeon).", "r²SCAN single point (12 atoms, 160 k-points, light settings): 22 s on 4 vCPUs (Intel Xeon).", "r²SCAN single point, 15 runs (spin-polarised): from 13 s (12 atoms, 160 k-points, light settings) to 1.7 min (24 atoms, 96 k-points, light settings) on 16 vCPUs (Intel Xeon), summing to 9.3 min.", "r²SCAN single point with band energies, 2 runs (12 atoms, 320 k-points, spin-polarised): 35 s (bands at 160 k-points) and 44 s (bands at 8 k-points) on 16 vCPUs (Intel Xeon).", "r²SCAN single point with density of states (12 atoms, 81 k-points, 648-point k-mesh for the density of states, spin-polarised): 20 s on 16 vCPUs (Intel Xeon).", "r²SCAN+SOC single point with density of states (12 atoms, 81 k-points, 648-point k-mesh for the density of states): 64 s on 16 vCPUs (Intel Xeon).", "Together these used 4.1 vCPU-hours."]}}